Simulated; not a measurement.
{"formula": "SrYMg2", "space_group": "P4/mmm", "property": "Bader charges", "method": {"name": "r²SCAN, with Bader's analysis of the density", "program": "our DFT code", "known_error": "In our tests on over 100 crystals, our DFT code's and VASP's mean charges of an element differed by 0.01 e in the median, and by about 0.3 e at most, in perchlorates, where our DFT code's match a calculation with all the electrons."}, "notes": ["A Bader charge is not an oxidation state: in a salt it's usually smaller, and in an alloy it also counts how the atoms share the space.", "Our own script averages the atoms' charges, and gives any maximum of the density on a bond between two like atoms of a non-metal or metalloid to those atoms.", "Electrons between the atoms, as in an electride, count as an atom's unless the density has a maximum there."], "caution": "The crystal's structure or ground state is in some doubt; see the notes after the results.", "structure": {"cell": {"a": 3.982, "c": 8.055}, "sites": [["Sr", "1a", 0, 0, 0], ["Y", "1b", 0, 0, 0.5], ["Mg", "2h", 0.5, 0.5, 0.2844]], "relaxed_in": "r²SCAN", "starting_structure": "a calculated one from the Alexandria database"}, "values": {"mean_charges_e": {"Sr": 1.14, "Y": 0.89, "Mg": -1.02}, "mean_basin_volumes_Å3": {"Sr": 24.9, "Y": 26.2, "Mg": 38.4}}, "ground_state": {"method": "r²SCAN", "program": "our DFT code", "energy_above_hull_meV_per_atom": 35, "magnetic_order": "ferromagnetic", "kind_of_order_is_decided_in_this_method": false}, "notes_on_the_results": {"notes": ["The remaining notes are on the crystal's structure and ground state.", "The magnetic order is undecided, since a rougher run with opposed spins, which are slight within the atomic spheres, ended near or below parallel spins and wasn't followed up. DFT often gives a metal weak moments that the real one lacks, so this one's may not be real."]}, "run_times": {"this_property": ["Our DFT code, r²SCAN single point with Bader charges (4 atoms, 1,690 k-points, spin-polarised): 64 s on 4 vCPUs (AMD EPYC)."]}}